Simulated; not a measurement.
{"formula": "BaYCuTe2S", "space_group": "Cmcm", "property": "electric field gradients and quadrupole couplings", "method": {"name": "r²SCAN+rVV10", "program": "dft", "known_error": "In our tests on 74 crystals, 83 quadrupole couplings of various elements lay typically 10% from the measured ones, and within 25% four times in five, though small ones can be far off."}, "notes": ["The gradients are for atoms at rest. Vzz is the tensor's principal value of largest size. A coupling is the size of eQVzz/h, for the isotope's tabulated quadrupole moment Q (Stone, IAEA, INDC(NDS)-0833, 2021).", "Spin–orbit coupling is left out, which can move the gradients at and beside Te. In our tests it moved some heavy elements' by next to nothing, and Bi's in Bi₂Se₃ by over half.", "The remaining notes are on the crystal's structure and ground state.", "r²SCAN+rVV10 puts Cu's and Ag's filled d levels too high, so such a compound's gap is typically 0.6 to 1.1 eV too narrow, and can close.", "With spin–orbit coupling a gap in r²SCAN+rVV10 is usually too narrow, so it needn't be nearer the real one than the gap without."], "structure": {"cell": {"a": 4.253, "b": 14.665, "c": 10.612}, "sites": [["Ba", "4c", 0, 0.2783, 0.25], ["Y", "4a", 0, 0, 0], ["Cu", "4c", 0, 0.5241, 0.25], ["Te", "8f", 0, 0.3586, 0.5625], ["S", "4c", 0, 0.9431, 0.25]], "relaxed_in": "r²SCAN+rVV10", "starting_structure": "a calculated one from the Open Quantum Materials Database"}, "values": {"sites": {"Ba": {"Vzz_1e21_V_per_m2": 2.32, "asymmetry": 0.16, "isotope": "137Ba", "quadrupole_coupling_size_MHz": 13.2, "highest_NQR_line_MHz": 6.64}, "Y": {"Vzz_1e21_V_per_m2": -1.22, "asymmetry": 0.5}, "Cu": {"Vzz_1e21_V_per_m2": -0.75, "asymmetry": 0.38, "Vzz_axis": "along a", "isotope": "63Cu", "quadrupole_coupling_size_MHz": 3.97, "highest_NQR_line_MHz": 2.03}, "Te": {"Vzz_1e21_V_per_m2": 11.5, "asymmetry": 0.33}, "S": {"Vzz_1e21_V_per_m2": 5.56, "asymmetry": 0.33, "isotope": "33S", "quadrupole_coupling_size_MHz": 9.32, "highest_NQR_line_MHz": 4.74}}}, "ground_state": {"method": "r²SCAN+rVV10", "program": "dft", "energy_above_hull_meV_per_atom": 13, "magnetic_order": "none"}, "notes_on_the_results": {"notes": ["By Löwdin's projections, Cu's d orbitals hold 9.81 electrons, and dxy + dx²−y² − (dxz + dyz)/2 − dz² is 0.00, with z along the axis of Vzz. These counts move charge from anions to cations, so they compare only between sites with like neighbours, and to about 0.03 electron. A positive imbalance makes Vzz more positive, but uneven p orbitals, which aren't counted, often outweigh it."]}, "run_times": {"this_property": ["r²SCAN+rVV10 single point with electric field gradients (12 atoms, 120 k-points): 30 s on 4 vCPUs (AMD EPYC).", "r²SCAN+rVV10 single point (12 atoms, 120 k-points): 37 s on 4 vCPUs (AMD EPYC).", "Together these used 4.5 vCPU-minutes."]}}